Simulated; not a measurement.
{"formula": "Bi5Sb2O12", "space_group": "C2/m", "property": "Mössbauer parameters", "of": {"nucleus": "121Sb"}, "method": {"name": "r²SCAN", "program": "dft", "known_error": "In our tests its isomer shifts missed 16 measured ones by 0.5 mm/s on average, and its quadrupole couplings missed 83 measured ones of various elements, three of them Sb's, by 10% in the median."}, "notes": ["The parameters are for atoms at rest. Velocities are for the γ ray of 37.13 keV. The coupling is eQVzz, for the ground level's tabulated quadrupole moment Q of −543 mb (Stone, IAEA, INDC(NDS)-0833, 2021).", "The isomer shift is against InSb, from the density at the nucleus by a straight line that is fitted to the measured shifts of 16 sites. In our tests that line put InSb itself at +0.47 mm/s, and not at zero. How well it ranks similar crystals hasn't been tested.", "Spin–orbit coupling is left out, which can move the gradients at and beside Bi and Sb. In our tests it moved some heavy elements' by next to nothing, and Bi's in Bi₂Se₃ by over half."], "values": {"sites": {"Sb": {"isomer_shift_mm_per_s": 4.39, "quadrupole_coupling_mm_per_s": -4.0, "Vzz_1e21_V_per_m2": 9.13, "asymmetry": 0.76, "Vzz_axis": "along c"}}}, "structure": {"cell": {"a": 13.301, "b": 6.184, "c": 7.687, "beta": 110.03}, "sites": [["Bi", "2a", 0, 0, 0], ["Bi", "4i", 0.2879, 0, 0.1509], ["Bi", "4i", 0.3085, 0, 0.6862], ["Sb", "4h", 0, 0.2459, 0.5], ["O", "4i", 0.0051, 0, 0.3261], ["O", "4i", 0.4969, 0, 0.6729], ["O", "8j", 0.1488, 0.241, 0.0982], ["O", "8j", 0.1602, 0.2626, 0.6071]], "relaxed_in": "r²SCAN", "starting_structure": "a calculated one from the Alexandria database"}, "ground_state": {"method": "r²SCAN", "program": "dft", "energy_above_hull_meV_per_atom": 128, "magnetic_order": "none"}, "notes_on_the_results": {"notes": ["By Löwdin's projections, Sb's valence shell holds 1.16 s and 1.78 p electrons, of which the p orbital along the axis of Vzz holds 0.58 electrons, and the two across it 0.60 each on average. These counts move charge from anions to cations, so they compare only between sites with like neighbours, and to about 0.03 electron. In our tests an imbalance of under 0.2 electron followed the gradient poorly. In a few test crystals an s electron was worth about −19 mm/s of shift, and a p electron +1.", "The remaining notes are on the crystal's structure and ground state.", "Spin–orbit coupling takes the ground state's density of states at the Fermi level from 0.08 to 0.15 per eV per atom."]}, "run_times": {"this_property": ["r²SCAN single point with electric field gradients, 2 runs (19 atoms): 26 s (300 k-points) and 37 s (675 k-points) on 16 vCPUs (Intel Xeon).", "r²SCAN single point (19 atoms, 300 k-points): 29 s on 16 vCPUs (Intel Xeon).", "Together these used 25 vCPU-minutes."]}}